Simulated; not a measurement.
{"formula": "SrAgSF", "space_group": "P4/nmm", "property": "point defect", "of": {"defect": "Sr vacancy"}, "method": {"name": "r²SCAN supercell at one k-point, searched from several starting structures in PBEsol, corrected for its size, and set against HSE06's band edges", "program": "VASP 6.6.1, with our DFT code for the band edges and the permittivity, and pydefect 0.10.1 for the correction", "known_error": "This sort of defect wasn't checked systematically, but donors' levels deeper than 0.1 eV were 0.4 eV from measured ones on average, and anion vacancies' 0.6 eV; formation energies were 0.5 eV off for Schottky and Frenkel pairs, nearly all in halides, and a like calculation of neutral oxygen vacancies was 0.8 eV off."}, "notes": ["Charges from +2 to −2 were calculated, in a supercell of 64 atoms whose images lie 11.5 Å apart. There, at one mean-value k-point, away from Γ, VASP relaxed 20 defect structures with PBEsol, and then, with r²SCAN, the best at each charge that the defect held. A relaxation stops, often at its first step in the second functional, once it is predicted to gain under 4 meV more in the first or 8 meV in the second, and that gain is counted. One that runs out of steps may have up to 50 meV left. The size correction (after Kumagai and Oba) uses a static permittivity of 11 to 26 by axis.", "Only the nearest neighbours are listed, so longer bonds may be left out.", "The remaining notes are on the crystal's structure and ground state.", "r²SCAN puts Cu's and Ag's filled d levels too high, so such a compound's gap is typically 0.6 to 1.1 eV too narrow, and can close."], "caution": "Some of these results are doubtful; see the notes after them.", "structure": {"origin_choice": 2, "cell": {"a": 4.066, "c": 9.117}, "sites": [["Ag", "2a", 0.75, 0.25, 0], ["Sr", "2c", 0.25, 0.25, 0.345], ["S", "2c", 0.25, 0.25, 0.8067], ["F", "2b", 0.75, 0.25, 0.5]], "relaxed_in": "r²SCAN", "starting_structure": "a calculated one from the Materials Project"}, "values": {"stable_charges": null, "transition_levels": null, "formation_energy_with_fermi_level_at_valence_band_top_eV": null, "formation_energy_with_fermi_level_in_mid_gap_eV": null}, "ground_state": {"method": "r²SCAN", "program": "our DFT code", "energy_above_hull_meV_per_atom": 0, "magnetic_order": "none"}, "notes_on_the_results": {"notes": ["The band edges are HSE06's, by our DFT code, 2.3 eV apart. Aligned by the mean electrostatic potential, HSE06's valence-band top lies 0.47 eV below r²SCAN's, and its conduction-band bottom 0.16 eV above r²SCAN's, whose gap is 1.69 eV with the supercell's settings. Unless it is said below, a deep level stays put while those edges move, so its depth changes by that edge's shift.", "The defect's levels aren't settled, since at a charge of 0 the whole cell rearranged. Started from the same rearrangement, the perfect supercell falls by 0.35 eV in PBEsol, so at the search's rough settings the crystal itself isn't stable.", "The study goes on without counting those runs of the defect, so none of the numbers below is settled. As the Fermi level rises through the gap, the defect's charge goes from 0 to −2. (0/−2) lies 0.30 eV above the valence-band top and 2.02 eV below the conduction-band bottom. It takes more than one electron at once, but there the charge −1 lies 0.10 eV higher by a hydrogen-like estimate, so near that a negative U isn't shown.", "At a charge of −2, its 4 nearest F (at first 2.48 Å away) move about 0.2 Å outwards. At a charge of 0, one S atom nearby moves 1.0 Å, and then has 1 S at 2.15 Å and 1 Ag at 2.56 Å, while one other S atom moves 1.0 Å.", "Formation energy, not settled: 1.41 eV with the Fermi level in mid-gap (3.13 eV at the valence-band top and −0.91 eV at the conduction-band bottom), under the conditions of growth that favour the defect most, with a chemical potential, counted from the element at 0 K, of −5.02 eV for Sr, in equilibrium with solid Ag₂S from the Materials Project, solid SrF₂ from the Materials Project and solid AgS₂ (structure by analogy). Under the conditions that favour it least, it costs 0.59 eV more. Where the energy is below zero, the defect would form until it had moved the Fermi level.", "At a charge of +2 and 0 at least one starting structure didn't settle, or rearranged the whole cell, and is left out. At a charge of 0 or above, the vacancy's holes can bond the anions around it in many ways. So further starting structures brought those anions together, or moved one towards the empty site. The most promising new structures, if any, were also relaxed in r²SCAN, and count where it finds them clearly lower. A still lower one isn't ruled out.", "These further numbers aren't settled. Another state at a charge of 0 isn't counted, since the whole cell rearranged. If it is counted, then by r²SCAN's own states, at 0 and −2, (0/−2) lies 0.45 eV above the valence-band top. A rearranged cell's energy may include the 0.35 eV that the perfect supercell gains too.", "Another form of this crystal is 3 meV per atom lower, so this one may be unstable to a distortion that this supercell can't hold."]}, "run_times": {"this_property": ["Our DFT code, r²SCAN single point (8 atoms, 64 k-points): 5 s on 4 vCPUs (AMD EPYC).", "Our DFT code, HSE06 single point (8 atoms, 64 k-points): 16 s on 16 vCPUs (AMD EPYC).", "Our DFT code, r²SCAN single point with band energies (8 atoms, 128 k-points, bands at 4 k-points): 7 s on 4 vCPUs (AMD EPYC).", "Our DFT code, r²SCAN DFPT Γ-point phonons, permittivity and Born charges with their ground state (8 atoms, 100 k-points, further k-points of its own for the field's response): 27 s on 16 vCPUs (AMD EPYC).", "Our DFT code, r²SCAN DFPT Γ-point phonons with their ground state (8 atoms, 384 k-points): 41 s on 16 vCPUs (AMD EPYC).", "pydefect, finite-size charge corrections, 12 runs: 2 to 3 s each on 4 vCPUs (AMD EPYC), summing to 34 s.", "Its runs, timed or not, include those on the perfect crystal, and any on an element, but not those behind its hull of competing phases."]}}